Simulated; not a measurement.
{"formula": "Sc2CoNiGa4", "space_group": "Amm2", "property": "plasma frequency and Fermi velocity", "method": {"name": "r²SCAN", "program": "The DFT code and BoltzTraP2 26.3.1", "known_error": "In our tests on 28 metals, its plasma frequencies missed the measured ones by 13% in the median and were mostly too high, most of all in the magnets Fe and FeSn, at 1.7 and 2.6 times the measured."}, "notes": ["BoltzTraP2 interpolated the bands from 726 irreducible k-points. The sums over the Fermi surface are at 300 K, without spin–orbit coupling. The plasma frequency is Drude's, unscreened. All electrons are taken to have one mean free path λ, which isn't calculated. Correlations that make electrons heavier are left out.", "The remaining notes are on the crystal's structure and ground state.", "r²SCAN puts the magnetic metals Cr, Fe and Co too low in energy beside many of their compounds, so one that has been made can seem unstable, most of all where that element is among its competing phases."], "values": {"plasma_frequency_eV": 3.98, "rms_fermi_velocity_1e5_m_per_s": 3.97, "resistivity_times_mean_free_path_1e-16_ohm_m2": 13.0, "lowest_plasma_frequency_eV": 3.34, "highest_plasma_frequency_eV": 4.61, "resistivity_times_mean_free_path_along_best_axis_1e-16_ohm_m2": 10.2, "resistivity_times_mean_free_path_along_worst_axis_1e-16_ohm_m2": 17.0}, "structure": {"cell": {"a": 6.471, "b": 3.992, "c": 9.467}, "sites": [["Sc", "2a", 0, 0, 0], ["Sc", "2b", 0.5, 0, 0.1456], ["Co", "2a", 0, 0, 0.2783], ["Ni", "2b", 0.5, 0, 0.8642], ["Ga", "4c", 0.1987, 0, 0.712], ["Ga", "4c", 0.3005, 0, 0.4308]], "relaxed_in": "r²SCAN", "starting_structure": "a calculated one from the Open Quantum Materials Database"}, "ground_state": {"method": "r²SCAN", "program": "dft", "energy_above_hull_meV_per_atom": 11, "magnetic_order": "none"}, "notes_on_the_results": {"notes": ["The plasma frequency is 4.61 eV along b, 3.89 along c and 3.34 along a, with a root mean square of 3.98. On their own k-mesh, these sums have 0.59 states per eV and atom at the Fermi level.", "The resistivity times λ is 10.2 × 10⁻¹⁶ Ω m² along b, 13.7 along c and 17.0 along a, with a harmonic mean of 13.0."]}, "run_times": {"this_property": ["r²SCAN single point with band energies (8 atoms, 400 k-points, bands at 120 k-points): 27 s on 4 vCPUs (AMD EPYC).", "r²SCAN single point with band energies, 4 runs (8 atoms, 400 k-points): from 18 s to 34 s (both of those: bands at 320 k-points) on 16 vCPUs (AMD EPYC), summing to 1.7 min.", "BoltzTraP2, band interpolation and Boltzmann transport, 3 runs (8 atoms, 6 bands): from 4 s (120 irreducible k-points) to 6 s (726 irreducible k-points) on 4 vCPUs (AMD EPYC), summing to 15 s.", "Together these used 30 vCPU-minutes."]}}